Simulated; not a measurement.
{"formula": "ZrTi2Mn", "space_group": "P4/mmm", "property": "relaxed structure and formation energy", "method": {"name": "r²SCAN", "program": "dft", "known_error": "On alloys and other crystals with few anions or none in our tests, it missed measured formation enthalpies by 0.05 eV per atom and volumes by 1.5% on average. Its competing phases and elements may have used any of our builds. Put on one zero, their energies agreed within 0.13 meV per atom in nine of ten, but about one magnetic run in fifty ended in another state."}, "notes": ["A learned potential took the relaxation's first steps, and DFT finished it. No distortion of lower symmetry was looked for, except any that an order of spins or orbitals brings, so the crystal may be unstable against one.", "The hull is built from a list of measured and predicted phases of these elements, in the same method. Most of those were relaxed by a learned potential and then loosely by DFT, which in a few left the potential's cell as it was.", "In our tests the cohesive energies of 22 transition metals missed by 0.4 eV per atom on average, and a compound carries its elements' errors in proportion.", "The states at the Fermi level are averaged over about 0.1 eV.", "Our list of phases has no other structure of this formula, so none was compared."], "structure": {"cell": {"a": 3.025, "c": 7.265}, "sites": [["Zr", "1a", 0, 0, 0], ["Ti", "2h", 0.5, 0.5, 0.3081], ["Mn", "1b", 0, 0, 0.5]], "relaxed_in": "r²SCAN", "before_relaxation": {"source": "a calculated one from the Alexandria database", "space_group": "P4/mmm", "cell": {"a": 3.039, "c": 7.204}, "sites": [["Zr", "1a", 0, 0, 0], ["Ti", "2h", 0.5, 0.5, 0.3047], ["Mn", "1b", 0, 0, 0.5]]}}, "values": {"formation_energy_eV_per_atom": -0.004, "energy_above_hull_meV_per_atom": 60, "cohesive_energy_eV_per_atom": 4.58, "band_gap_eV": 0.0, "states_at_fermi_level_per_eV_per_atom": 1.05, "unenhanced_sommerfeld_coefficient_mJ_per_K2_per_mol_of_atoms": 2.47, "density_g_per_cm3": 6.04, "volume_Å3_per_atom": 16.62, "magnetic_order": "none", "dimensions_of_bonding": 3, "is_polar": false, "nearest_neighbours_Å": {"Ti–Mn": 2.55, "Zr–Zr": 3.03}, "neighbours": {"Zr": "4 Zr at 3.03 Å and 8 Ti at 3.10 Å [cuboctahedron]", "Ti": "4 Mn at 2.55 Å, 5 Ti (1 at 2.79 and 4 at 3.03 Å) and 4 Zr at 3.10 Å", "Mn": "8 Ti at 2.55 Å and 4 Mn at 3.03 Å"}, "shortest_distances_of_other_pairs_Å": {"Zr–Mn": 3.63}, "lowest_mixture_of_other_formulas": [{"formula": "Ti", "share_of_atoms": 0.5}, {"formula": "ZrMn2", "space_group": "P6_3/mmc", "share_of_atoms": 0.375, "formation_energy_eV_per_atom": -0.171, "structure_is_from": "the Materials Project"}, {"formula": "Zr", "share_of_atoms": 0.125}], "energy_above_that_mixture_meV_per_atom": 60}, "notes_on_the_results": {"notes": ["The formation energy is relative to ω-Zr (lower in r²SCAN than its usual form), ω-Ti (lower in r²SCAN than its usual form) and antiferromagnetic δ-Mn (lower in r²SCAN than its usual form).", "This is the lowest state found from 11 collinear starts. With the two compared states relaxed and with the full k-points, this state lies 78 meV per Mn below the state whose large Mn spins are parallel."]}, "run_times": {"relaxation_and_ground_state": ["The learned potential PET-OMat, first guess at the structure, which DFT may not use (4 atoms): 7 s on 4 vCPUs (Intel Xeon).", "r²SCAN single point, 19 runs: from 10 s (4 atoms, 648 k-points, light settings) to 58 s (8 atoms, 324 k-points, spin-polarised, light settings) on 4 vCPUs (Intel Xeon), summing to 9.7 min.", "r²SCAN single point (16 atoms, 192 k-points, spin-polarised, light settings): 17 s on 16 vCPUs (AMD EPYC).", "r²SCAN relaxation, 3 runs (4 atoms): from 11 s (576 k-points, 5 steps) to 41 s (486 k-points, spin-polarised, 9 steps) on 4 vCPUs (Intel Xeon), summing to 72 s.", "r²SCAN relaxation, 2 runs (4 atoms, 3,072 k-points): 9 s (4 steps) and 39 s (spin-polarised, 7 steps) on 16 vCPUs (Intel Xeon).", "r²SCAN single point, 7 runs (spin-polarised, light settings): from 33 s (4 atoms, 648 k-points) to 16 min (8 atoms, 400 k-points) on 4 vCPUs (Intel Xeon), summing to 26 min.", "r²SCAN single point with band energies (4 atoms, 648 k-points, bands at 286 k-points): 26 s on 4 vCPUs (Intel Xeon).", "Together these used 2.8 vCPU-hours."]}}